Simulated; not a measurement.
{"formula": "C32H18F4", "space_group": "P-1", "property": "spin–orbit splittings at the band edges", "method": {"name": "r²SCAN with spin–orbit coupling", "program": "dft", "known_error": "In our tests on 11 semiconductors with no atom heavier than tellurium, r²SCAN's split-off energies were typically 5% under the measured ones (in Carrier and Wei, arXiv:cond-mat/0403409), while its gaps are usually too narrow, and its spin splittings have had only one test against measurement (Sakano et al., arXiv:1205.3005)."}, "notes": ["The bands, and so the gap, were made self-consistent with spin–orbit coupling, with no atom moved.", "The crystal has an inversion, which with time reversal keeps every level twofold, so no band's spins are split.", "Coordinates of k are in the reciprocal axes of the conventional cell.", "The remaining notes are on the crystal's structure and ground state.", "In a crystal of molecules, the gap in r²SCAN+rVV10 was typically 35 to 45% narrower than by G₀W₀ in our tests."], "structure": {"cell": {"a": 5.742, "b": 9.026, "c": 10.723, "alpha": 104.22, "beta": 100.84, "gamma": 99.96}, "sites": [["C", "2i", 0.003, 0.3501, 0.1164], ["C", "2i", 0.0047, 0.2537, 0.4854], ["C", "2i", 0.0443, 0.5859, 0.3056], ["C", "2i", 0.0886, 0.2241, 0.0535], ["C", "2i", 0.1046, 0.6386, 0.4445], ["C", "2i", 0.1197, 0.347, 0.765], ["C", "2i", 0.1418, 0.4571, 0.2365], ["C", "2i", 0.1739, 0.1938, 0.5563], ["C", "2i", 0.2225, 0.2375, 0.6951], ["C", "2i", 0.3155, 0.203, 0.1086], ["C", "2i", 0.3299, 0.0902, 0.5121], ["C", "2i", 0.3533, 0.0219, 0.385], ["C", "2i", 0.3696, 0.4341, 0.2911], ["C", "2i", 0.4019, 0.1496, 0.7457], ["C", "2i", 0.4554, 0.3088, 0.2276], ["C", "2i", 0.4746, 0.0672, 0.6236], ["H", "2i", 0.0225, 0.8577, 0.039], ["H", "2i", 0.0381, 0.78, 0.6221], ["H", "2i", 0.1759, 0.6368, 0.9268], ["H", "2i", 0.1642, 0.3813, 0.8725], ["H", "2i", 0.2321, 0.5881, 0.4991], ["H", "2i", 0.243, 0.0383, 0.2978], ["H", "2i", 0.3835, 0.1055, 0.0592], ["H", "2i", 0.3665, 0.7062, 0.73], ["H", "2i", 0.4835, 0.5177, 0.3821], ["F", "2i", 0.294, 0.0404, 0.8014], ["F", "2i", 0.4045, 0.7567, 0.1553]], "relaxed_in": "r²SCAN+rVV10", "starting_structure": "a measured one from the Crystallography Open Database"}, "values": {"r²SCAN_gap_without_the_coupling_eV": 2.04, "r²SCAN_gap_with_the_coupling_eV": 2.04, "valence_top_at": "zone-boundary point k = (0, 0.5, 0)", "conduction_bottom_at": "zone-boundary point k = (−0.5, 0.5, 0.5)", "valence_spin_splitting_meV": 0, "valence_spin_splitting_coefficient_α_eV_Å": 0, "conduction_spin_splitting_meV": 0, "conduction_spin_splitting_coefficient_α_eV_Å": 0}, "ground_state": {"method": "r²SCAN+rVV10", "program": "dft", "energy_above_hull_meV_per_atom": 193, "magnetic_order": "none"}, "notes_on_the_results": {"notes": ["Without the coupling, neither edge is a threefold level that lies clear of the other bands, so no split-off energy is given.", "The remaining notes are on the crystal's structure and ground state.", "Its volume ends 6% smaller than in the measured structure from which it began. The calculation leaves out thermal and zero-point expansion."]}, "run_times": {"this_property": ["r²SCAN single point, 2 runs (54 atoms): 12 s (84 k-points) and 19 s (24 k-points) on 16 vCPUs.", "r²SCAN single point with band energies, 3 runs (54 atoms, 24 k-points): from 15 s (bands at 85 k-points) to 21 s (bands at 15 k-points) on 16 vCPUs, summing to 52 s.", "r²SCAN+SOC single point with band energies (54 atoms, 24 k-points, with a search for the band edges over many further k-points): 14 s on 16 vCPUs (AMD EPYC).", "Together these used 26 vCPU-minutes."]}}